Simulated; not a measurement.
{"formula": "Tl3CeBi2Se6", "space_group": "C2/m", "property": "band gap", "method": {"name": "HSE06, without phonons or spin–orbit coupling", "program": "dft", "known_error": "We have no test on such magnets, and in our tests on 44 magnetic insulators of 3d metals HSE06 missed the measured gap by 0.7 eV on average."}, "notes": ["The least direct gap is taken within one spin.", "Spin–orbit coupling, which is left out, may narrow or close this gap.", "In our tests on 266 insulators with bismuth, it took 0.45 eV off the gap in the median, and up to 1.7.", "HSE06 with spin–orbit coupling isn't set up here for magnets.", "Coordinates of k are in the reciprocal axes of the conventional cell.", "The remaining notes are on the crystal's structure and ground state.", "r²SCAN leaves the 4f electron of trivalent Ce at the Fermi level, which can make an insulator a metal. A partly filled 4f shell has several states in r²SCAN, and a calculation can end in one that is up to 0.1 eV per atom above the lowest.", "r²SCAN+rVV10 can choose the wrong magnetic order, or give one to a crystal that really has none."], "caution": "The crystal's structure or ground state is in some doubt; see the notes after the results.", "values": {"band_gap_eV": 1.28, "gap_type": "between opposite spins", "valence_top_at": "zone-boundary point k = (0, 0, 0.5)", "conduction_bottom_at": "zone-boundary point k = (0, 1, 0)", "least_direct_gap_eV": 1.61, "least_direct_gap_at": "zone-boundary point k = (0, 1, 0)", "band_gap_with_spin_orbit_eV": null}, "structure": {"cell": {"a": 7.411, "b": 12.83, "c": 7.966, "beta": 108.08}, "sites": [["Tl", "2a", 0, 0, 0], ["Tl", "4g", 0, 0.3346, 0], ["Ce", "2d", 0, 0.5, 0.5], ["Bi", "4h", 0, 0.1664, 0.5], ["Se", "4i", 0.2351, 0, 0.7146], ["Se", "8j", 0.2408, 0.3319, 0.7175]], "relaxed_in": "r²SCAN+rVV10", "starting_structure": "a calculated one from the Alexandria database"}, "ground_state": {"method": "r²SCAN+rVV10", "program": "dft", "energy_above_hull_meV_per_atom": 2, "band_gap_eV": 0.32, "band_gap_with_spin_orbit_eV": 0.0, "magnetic_order": "ferromagnetic", "kind_of_order_is_decided_in_this_method": false}, "notes_on_the_results": {"notes": ["The valence top is in the minority spin, and the conduction bottom in the other.", "The remaining notes are on the crystal's structure and ground state.", "The magnetic order is undecided, since the lowest states are too close to rank with confidence. The spins lie 7.4 Å or more apart and hardly couple, so they would be paramagnetic at all but the lowest temperatures."]}, "run_times": {"this_property": ["HSE06 single point with band energies (12 atoms, 3×3×3 k-mesh, bands at 5 k-points, spin-polarised): 14 min on 16 vCPUs (Intel Xeon)."]}}